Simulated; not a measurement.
{"formula": "CsPuSnTe3", "space_group": "P2_1/m", "property": "magnetic ground state among collinear orders", "method": {"name": "r²SCAN+rVV10", "program": "dft", "known_error": "On compounds of Ce, Yb and the actinides in our tests, it told rightly whether a magnet has a net moment or is an antiferromagnet in 29 of 41, and gave moments to 30 of 43 that have no magnetic order."}, "notes": ["The moments are spins alone, and a site's is that within a sphere whose radius is about 0.4 of its atom's shortest bond.", "A label such as Te1 counts that element's sites, in the structure's order.", "The values with spin–orbit coupling rest on a further run, with no atom moved and the spins started along c. All the others leave it out. A small change in an actinide's spin doesn't show that the coupling matters little.", "A partly filled 5f shell has several states in r²SCAN, and a calculation can end in one that is up to 0.1 eV per atom above the lowest, with another gap and another ranking of the magnetic orders.", "The moments on plutonium are the spins alone, without the orbital moment, which opposes the spin and is usually as large or larger. The real moments on plutonium, and their order, may be quite different, or they may vanish. With five 5f electrons plutonium's real moment is about 1 μB at most, and with six it is zero, so a larger spin here doesn't mean a larger real moment.", "With moments on an open 5f shell, the gap in r²SCAN+rVV10 was typically one to two thirds of HSE06's in our tests, both without spin–orbit coupling, which may narrow them."], "caution": "Some of these results are doubtful; see the notes after them.", "structure": {"cell": {"a": 9.731, "b": 4.464, "c": 12.211, "beta": 111.01}, "sites": [["Cs", "2e", 0.2233, 0.25, 0.2726], ["Pu", "2e", 0.6304, 0.25, 0.1594], ["Sn", "2e", 0.1285, 0.25, 0.5538], ["Te", "2e", 0.1239, 0.25, 0.7847], ["Te", "2e", 0.6094, 0.25, 0.8974], ["Te", "2e", 0.6595, 0.25, 0.4283]], "relaxed_in": "r²SCAN+rVV10", "starting_structure": "a calculated one from the Alexandria database"}, "values": {"magnetic_order": "ferromagnetic", "kind_of_order_is_decided_in_this_method": false, "net_moment_μB_per_formula_unit": 5.0, "magnetisation_T": 0.24, "site_moments_μB": {"Pu": 4.96, "Te1": -0.05, "Te2": -0.08}, "with_spin_orbit": {"sizes_of_spin_moments_μB": {"Pu": 4.79}, "net_spin_moment_μB_per_formula_unit": 4.87}, "without_it_on_the_same_k_points": {"sizes_of_spin_moments_μB": {"Pu": 4.96}, "net_spin_moment_μB_per_formula_unit": 5.0}, "list_of_orders": null}, "ground_state": {"method": "r²SCAN+rVV10", "program": "dft", "energy_above_hull_meV_per_atom": 11}, "notes_on_the_results": {"notes": ["A run with spin–orbit coupling can settle in several states, so it was started both afresh and from the saved density of a run without the coupling. The start from the density gives the values with the coupling, since it ended 17 meV per Pu atom below the fresh start, which had a gap of 0.22 eV. These starts can't rule out a still lower state. Each run that read the density was on the DFT code, and its time includes a repeat of the run that saved it.", "The magnetic order is undecided, since the states that were compared may fill their orbitals differently. The values are for the one that ends lowest.", "This is the lowest state found from nine collinear starts. Another order may be as low or lower, so the one that is given isn't established.", "The rougher runs and the final ones disagree by far more than their k-points explain, so they probably reached different fillings of the orbitals. So the differences from parallel spins in rougher runs aren't couplings of the spins, and the order is in doubt."]}}